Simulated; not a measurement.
{"material": "Ca(001) on ReB₂(10−10) (rhenium diboride structure)", "family": "metal films on borides", "design": {"metal": "Ca(001)", "substrate": "ReB2(10-10)"}, "interface": "Ca(001) on ReB₂(10−10) (rhenium diboride structure)", "metal_structure": "fcc", "model": "A clean film on a clean face, at 0 K. It is strained to a common cell with at least six of its atoms to a layer, and never to a smaller one or a multiple of that, even where the two lattices match, so it usually meets the face at many different sites. The work of adhesion is the work to part them, or twice the metal's surface energy if that is less. The contact angle follows from it by the Young–Dupré equation.", "method": "r²SCAN+rVV10 with PAW at 450 eV, in the DFT code. The learned potential PET-MAD searched for the face's reconstruction and the film's placing, and DFT relaxed the lowest that it found, with the ceramic's lower half held and the film's outer layers rigid. There is no dipole correction. Each material's crystal and surface energy, and an insulator's band edges, were calculated once beforehand, and aren't among this design's timed runs.", "check_against_measurements": {"summary": "The work of adhesion was compared with published wetting, mostly read at second hand (Samsonov 1973, Passerone 2006 and 2007, and others). Nearly all is of liquid drops, whose works were divided by 0.78, the median ratio of the liquids' measured tensions to the calculated surface energies. On 18 pairs, changes were 1.21 J/m² off, against 1.36 for predicting none. All 18 were calculated to wet fully, though 13 were measured at over 90°, perhaps on oxidised faces. Each value is then twice the metal's surface energy, whatever the substrate. With one disputed pair, Cu on TiB₂, the method is no better than predicting no change. The height is unchecked. Those pairs are all on TiB₂, ZrB₂ and HfB₂, so the other borides are unchecked, as are films of Sb, Bi and compounds.", "properties": {"work of adhesion": {"bar": "missed, with an error in a change of 1.21 J/m² where at most 0.45 was allowed, and 55% of signs right where 80% were needed", "least_change_taken_as_resolved": "1.3 J/m²"}}}, "known_limit": "The work to part is the strained film's, while the metal's surface energy is the unstrained one. The contact angle, the cap on the work of adhesion and any interface energy therefore mix the two, and may be biased where the strain changes the film's area by over 5%, as it does in this cell. The size of that bias wasn't calculated.", "work_of_adhesion_J_per_m2": 1.1, "work_to_part_J_per_m2": 2.82, "work_to_part_before_sides_relax_J_per_m2": 3.08, "work_to_part_by_PET_MAD_J_per_m2": 2.43, "given_back_as_sides_relax_J_per_m2": {"film": 0.17, "ceramic": 0.1}, "contact_angle_degrees": 0, "metal_surface_energy_J_per_m2": 0.55, "ceramic_surface_energy_mean_of_both_faces_J_per_m2": 3.74, "first_layer_above_highest_ceramic_atom_angstrom": 2.19, "first_layer_to_nearest_ceramic_atom": {"Ca–Re": {"least_angstrom": 3.08, "mean_angstrom": 3.13, "film_atoms": 6, "film_atoms_near_the_least": 6, "near_means_within_angstrom": 0.35}, "Ca–B": {"least_angstrom": 2.55, "mean_angstrom": 2.6, "film_atoms": 6, "film_atoms_near_the_least": 6, "near_means_within_angstrom": 0.35}}, "in_the_top_angstrom_of_a_cell_of_the_bare_face": "2 Re and 4 B", "area_angstrom2": 86.4, "film_principal_strains": [-0.0153, -0.0496], "angle_as_laid_between_film_shortest_in_plane_bond_and_face_shortest_repeat_degrees": 0.0, "k_mesh": [4, 2, 1], "crystals": ["ReB₂ is indexed in P63/mmc, with a = 2.897 Å, c = 7.457 Å, as DFT relaxed it. It started from the Crystallography Open Database's entry 2310090, which PET-MAD relaxed first."], "structure_relaxed_by_PET_MAD": {"cell_angstrom": [[0.0, 7.457, 0.0], [-11.589, 0.0, 0.0], [0.0, 0.0, 30.194]], "elements": ["Re", "Re", "Re", "Re", "B", "B", "B", "B", "B", "B", "B", "B", "Re", "Re", "Re", "Re", "B", "B", "B", "B", "B", "B", "B", "B", "Re", "Re", "Re", "Re", "B", "B", "B", "B", "B", "B", "B", "B", "Re", "Re", "Re", "Re", "B", "B", "B", "B", "B", "B", "B", "B", "Re", "Re", "Re", "Re", "B", "B", "B", "B", "B", "B", "B", "B", "Re", "Re", "Re", "Re", "B", "B", "B", "B", "B", "B", "B", "B", "Re", "Re", "Re", "Re", "B", "B", "B", "B", "B", "B", "B", "B", "Re", "Re", "Re", "Re", "B", "B", "B", "B", "B", "B", "B", "B", "Ca", "Ca", "Ca", "Ca", "Ca", "Ca", "Ca", "Ca", "Ca", "Ca", "Ca", "Ca", "Ca", "Ca", "Ca", "Ca", "Ca", "Ca", "Ca", "Ca", "Ca", "Ca", "Ca", "Ca"], "positions_angstrom": [[-8.69, 1.864, 5.502], [-5.793, 1.864, 5.502], [-2.896, 1.864, 5.502], [-11.588, 1.864, 5.502], [-8.69, 4.072, 5.5], [-5.793, 4.072, 5.5], [-2.896, 4.072, 5.5], [-11.588, 4.072, 5.5], [-8.69, 7.113, 5.502], [-5.793, 7.113, 5.502], [-2.896, 7.113, 5.502], [-11.588, 7.113, 5.502], [-7.242, 5.592, 6.213], [-4.345, 5.592, 6.213], [-1.448, 5.592, 6.213], [-10.14, 5.592, 6.213], [-7.242, 3.374, 6.113], [-4.345, 3.374, 6.113], [-1.447, 3.374, 6.113], [-10.139, 3.374, 6.113], [-7.242, 0.354, 6.113], [-4.345, 0.354, 6.113], [-1.447, 0.354, 6.113], [-10.139, 0.354, 6.113], [-7.243, 1.864, 7.865], [-4.346, 1.864, 7.865], [-1.448, 1.864, 7.865], [-10.14, 1.864, 7.865], [-7.243, 4.079, 7.872], [-4.346, 4.079, 7.872], [-1.448, 4.079, 7.872], [-10.14, 4.079, 7.872], [-7.243, 7.106, 7.872], [-4.346, 7.106, 7.872], [-1.448, 7.106, 7.872], [-10.14, 7.106, 7.872], [-8.692, 5.593, 8.704], [-5.794, 5.593, 8.704], [-2.897, 5.593, 8.704], [0.0, 5.593, 8.704], [-8.692, 3.37, 8.704], [-5.794, 3.37, 8.704], [-2.897, 3.37, 8.704], [0.0, 3.37, 8.704], [-8.692, 0.358, 8.704], [-5.794, 0.358, 8.704], [-2.897, 0.358, 8.704], [0.0, 0.358, 8.704], [-8.696, 1.863, 10.418], [-5.8, 1.862, 10.389], [-2.888, 1.862, 10.389], [0.008, 1.863, 10.418], [-8.702, 4.089, 10.399], [-5.806, 4.088, 10.374], [-2.885, 4.087, 10.374], [0.011, 4.09, 10.399], [-8.702, 7.095, 10.398], [-5.806, 7.096, 10.373], [-2.884, 7.096, 10.373], [0.011, 7.095, 10.398], [-7.252, 5.589, 11.219], [-4.345, 5.589, 11.169], [-1.437, 5.59, 11.219], [-10.139, 5.59, 11.266], [-7.249, 3.382, 11.219], [-4.346, 3.386, 11.17], [-1.442, 3.382, 11.219], [-10.14, 3.38, 11.262], [-7.25, 0.344, 11.218], [-4.346, 0.339, 11.166], [-1.442, 0.344, 11.218], [-10.14, 0.347, 11.261], [-7.217, 1.862, 12.904], [-4.343, 1.859, 12.817], [-1.47, 1.862, 12.905], [-10.137, 1.862, 12.962], [-7.239, 4.086, 12.924], [-4.345, 4.081, 12.848], [-1.448, 4.088, 12.925], [-10.138, 4.093, 12.994], [-7.241, 7.09, 12.925], [-4.343, 7.093, 12.844], [-1.447, 7.09, 12.924], [-10.139, 7.086, 12.993], [-8.648, 5.588, 13.749], [-5.757, 5.588, 13.604], [-2.929, 5.588, 13.604], [-11.626, 5.589, 13.75], [-8.66, 3.385, 13.686], [-5.757, 3.396, 13.535], [-2.932, 3.397, 13.528], [-11.619, 3.385, 13.685], [-8.662, 0.336, 13.678], [-5.758, 0.318, 13.506], [-2.93, 0.32, 13.514], [-11.618, 0.336, 13.68], [-10.136, 7.418, 15.904], [-6.658, 7.493, 15.867], [-13.605, 7.457, 15.874], [-10.142, 11.23, 15.909], [-6.688, 11.264, 15.898], [-13.599, 11.235, 15.889], [-12.057, 9.342, 19.05], [-8.225, 9.357, 19.05], [-4.348, 9.358, 18.951], [-12.049, 5.616, 19.057], [-8.218, 5.634, 19.058], [-4.34, 5.631, 18.923], [-10.135, 7.49, 21.92], [-6.272, 7.49, 21.92], [-13.998, 7.49, 21.92], [-10.135, 11.218, 21.92], [-6.272, 11.218, 21.92], [-13.998, 11.218, 21.92], [-12.066, 9.354, 24.694], [-8.204, 9.354, 24.694], [-4.34, 9.354, 24.694], [-12.066, 5.626, 24.694], [-8.204, 5.626, 24.694], [-4.34, 5.626, 24.694]]}, "structure_relaxed_by_DFT": {"cell_angstrom": [[0.0, 7.457, 0.0], [-11.589, 0.0, 0.0], [0.0, 0.0, 30.194]], "elements": ["Re", "Re", "Re", "Re", "B", "B", "B", "B", "B", "B", "B", "B", "Re", "Re", "Re", "Re", "B", "B", "B", "B", "B", "B", "B", "B", "Re", "Re", "Re", "Re", "B", "B", "B", "B", "B", "B", "B", "B", "Re", "Re", "Re", "Re", "B", "B", "B", "B", "B", "B", "B", "B", "Re", "Re", "Re", "Re", "B", "B", "B", "B", "B", "B", "B", "B", "Re", "Re", "Re", "Re", "B", "B", "B", "B", "B", "B", "B", "B", "Re", "Re", "Re", "Re", "B", "B", "B", "B", "B", "B", "B", "B", "Re", "Re", "Re", "Re", "B", "B", "B", "B", "B", "B", "B", "B", "Ca", "Ca", "Ca", "Ca", "Ca", "Ca", "Ca", "Ca", "Ca", "Ca", "Ca", "Ca", "Ca", "Ca", "Ca", "Ca", "Ca", "Ca", "Ca", "Ca", "Ca", "Ca", "Ca", "Ca"], "positions_angstrom": [[-8.69, 1.864, 5.502], [-5.793, 1.864, 5.502], [-2.896, 1.864, 5.502], [-11.588, 1.864, 5.502], [-8.69, 4.072, 5.5], [-5.793, 4.072, 5.5], [-2.896, 4.072, 5.5], [-11.588, 4.072, 5.5], [-8.69, 7.113, 5.502], [-5.793, 7.113, 5.502], [-2.896, 7.113, 5.502], [-11.588, 7.113, 5.502], [-7.242, 5.592, 6.213], [-4.345, 5.592, 6.213], [-1.448, 5.592, 6.213], [-10.14, 5.592, 6.213], [-7.242, 3.374, 6.113], [-4.345, 3.374, 6.113], [-1.447, 3.374, 6.113], [-10.139, 3.374, 6.113], [-7.242, 0.354, 6.113], [-4.345, 0.354, 6.113], [-1.447, 0.354, 6.113], [-10.139, 0.354, 6.113], [-7.243, 1.864, 7.865], [-4.346, 1.864, 7.865], [-1.448, 1.864, 7.865], [-10.14, 1.864, 7.865], [-7.243, 4.079, 7.872], [-4.346, 4.079, 7.872], [-1.448, 4.079, 7.872], [-10.14, 4.079, 7.872], [-7.243, 7.106, 7.872], [-4.346, 7.106, 7.872], [-1.448, 7.106, 7.872], [-10.14, 7.106, 7.872], [-8.692, 5.593, 8.704], [-5.794, 5.593, 8.704], [-2.897, 5.593, 8.704], [0.0, 5.593, 8.704], [-8.692, 3.37, 8.704], [-5.794, 3.37, 8.704], [-2.897, 3.37, 8.704], [0.0, 3.37, 8.704], [-8.692, 0.358, 8.704], [-5.794, 0.358, 8.704], [-2.897, 0.358, 8.704], [0.0, 0.358, 8.704], [-8.697, 1.865, 10.433], [-5.8, 1.865, 10.406], [-2.89, 1.865, 10.406], [0.007, 1.865, 10.433], [-8.703, 4.089, 10.395], [-5.805, 4.088, 10.374], [-2.885, 4.088, 10.373], [0.012, 4.089, 10.395], [-8.703, 7.098, 10.395], [-5.805, 7.098, 10.373], [-2.885, 7.098, 10.373], [0.012, 7.098, 10.395], [-7.255, 5.593, 11.225], [-4.345, 5.593, 11.178], [-1.435, 5.593, 11.224], [-10.139, 5.593, 11.267], [-7.249, 3.38, 11.224], [-4.345, 3.378, 11.181], [-1.441, 3.38, 11.225], [-10.14, 3.379, 11.261], [-7.249, 0.35, 11.224], [-4.345, 0.351, 11.181], [-1.441, 0.35, 11.224], [-10.14, 0.351, 11.261], [-7.225, 1.865, 12.915], [-4.344, 1.865, 12.846], [-1.464, 1.865, 12.915], [-10.139, 1.865, 12.949], [-7.248, 4.099, 12.929], [-4.343, 4.095, 12.876], [-1.441, 4.099, 12.928], [-10.139, 4.094, 12.987], [-7.248, 7.089, 12.928], [-4.344, 7.092, 12.876], [-1.441, 7.088, 12.928], [-10.139, 7.094, 12.987], [-8.665, 5.594, 13.705], [-5.769, 5.594, 13.588], [-2.92, 5.594, 13.589], [-11.613, 5.594, 13.705], [-8.665, 3.396, 13.686], [-5.766, 3.405, 13.526], [-2.922, 3.405, 13.53], [-11.613, 3.396, 13.686], [-8.665, 0.334, 13.686], [-5.766, 0.326, 13.528], [-2.922, 0.325, 13.525], [-11.612, 0.335, 13.686], [-10.14, 7.445, 15.909], [-6.697, 7.436, 15.884], [-13.587, 7.449, 15.88], [-10.137, 11.203, 15.909], [-6.691, 11.208, 15.882], [-13.579, 11.22, 15.886], [-12.046, 9.335, 19.015], [-8.229, 9.332, 19.015], [-4.343, 9.336, 18.892], [-12.045, 5.608, 19.032], [-8.232, 5.604, 19.033], [-4.344, 5.608, 18.821], [-10.138, 7.474, 21.853], [-6.275, 7.474, 21.853], [-14.001, 7.474, 21.853], [-10.138, 11.202, 21.853], [-6.275, 11.202, 21.853], [-14.001, 11.202, 21.853], [-12.069, 9.338, 24.628], [-8.206, 9.338, 24.628], [-4.343, 9.338, 24.628], [-12.069, 5.61, 24.628], [-8.206, 5.61, 24.628], [-4.343, 5.61, 24.628]]}, "work_of_adhesion_is_capped": "The calculated work to part is larger than the metal's own work of cohesion, so the work of adhesion is the latter. The work to part is the interface's, and a margin of under about 0.1 J/m² doesn't settle which would break first.", "run_times": ["search of a film's placings with PET-MAD (120 atoms): 76 s on 16 vCPUs (AMD EPYC).", "r²SCAN+rVV10 relaxation of a slab, 5 runs (24 to 120 atoms): 32 to 416 s each on 16 vCPUs (Intel Xeon)."]}